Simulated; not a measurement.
{"formula": "KGdGeS4", "space_group": "P2_1", "property": "surface energy and band edges", "of": {"face": "(0 1 1)", "terminations": ["S, with K at 0.47 Å beneath it as cut", "K, with S at 0.10 Å beneath it as cut"]}, "method": {"name": "r²SCAN+rVV10 on a slab", "program": "dft"}, "notes": ["The cut breaks 8.8 K–S (3.17 to 3.64 Å) and 4.4 Gd–S (2.84 to 2.97 Å) bonds per nm², for the two new faces together.", "The slab's two sides differ, so its energy and stress are their means, and any pair of numbers is in the order of the terminations.", "The slab is bare and stoichiometric. A learned potential (PET-OMat, with Tb for Gd) chose its cut.", "The remaining notes are on the crystal's structure and ground state.", "The gap in r²SCAN+rVV10 is typically 20 to 30% too narrow, by our tests.", "r²SCAN+rVV10 can choose the wrong magnetic order, or give one to a crystal that really has none."], "caution": "Some of these results are doubtful; see the notes after them.", "values": {"mean_surface_energy_J_per_m2": null, "ionisation_energy_eV": null, "electron_affinity_eV": null}, "structure": {"cell": {"a": 6.497, "b": 6.655, "c": 8.528, "beta": 107.82}, "sites": [["K", "2a", 0.2378, 0, 0.437], ["Gd", "2a", 0.2701, 0.0151, 0.9472], ["Ge", "2a", 0.2788, 0.4811, 0.1794], ["S", "2a", 0.0785, 0.4787, 0.3428], ["S", "2a", 0.0707, 0.4206, 0.9252], ["S", "2a", 0.4726, 0.7418, 0.7749], ["S", "2a", 0.4847, 0.7519, 0.2085]], "relaxed_in": "r²SCAN+rVV10", "starting_structure": "a calculated one from the Materials Project", "slab": {"atoms": 56, "thickness_A": 20.6, "surface_cell": {"a": 6.5, "b": 10.82, "gamma": 76.0}}}, "ground_state": {"method": "r²SCAN+rVV10", "program": "dft", "energy_above_hull_meV_per_atom": 0, "magnetic_order": "antiferromagnetic", "kind_of_order_is_decided_in_this_method": false}, "notes_on_the_results": {"notes": ["As cut, the slab has an electric field inside, from a polar cut or from charge that passes between its sides, and it wasn't relaxed. Another termination of this face needn't have one. Such a field tilts a slab's levels, and makes its energy depend on its thickness. So its figures are unreliable, and none is given as a value.", "The remaining notes are on the crystal's structure and ground state.", "The magnetic order is undecided, since the lowest states are too close to rank with confidence.", "The gap depends on the order: in r²SCAN+rVV10 and on the same k-points, another state, with a net moment of 7.0 μB per formula unit, has a gap that is 0.08 eV narrower."], "on_the_method": {"known_error": "None applies, since it gives no value."}}, "run_times": {"this_property": ["The learned potential PET-OMat, first guess at the structure, which DFT may not use (14 atoms): 8 s on 4 vCPUs (Intel Xeon).", "The learned potential PET-OMat, screening and relaxations of candidate slabs, 5 runs (at most 96 atoms): from 53 s (1 face) to 4.5 min (13 faces) on 16 vCPUs, summing to 10 min.", "r²SCAN+rVV10 relaxation in a fixed cell, 6 runs (spin-polarised, cell with vacuum): from 39 s (42 atoms, 9 k-points, 4 steps) to 5.5 min (112 atoms, 3 k-points, 5 steps) on 16 vCPUs, summing to 13 min.", "r²SCAN+rVV10 single point, 20 runs (spin-polarised): from 9 s (14 atoms, 48 k-points) to 12 min (56 atoms, 45 k-points, cell with vacuum) on 16 vCPUs, summing to 45 min.", "r²SCAN+rVV10 single point with band energies, 4 runs (spin-polarised): from 29 s (14 atoms, 24 k-points, bands at 1 k-point) to 10 min (112 atoms, 4 k-points, bands at 11 k-points, cell with vacuum) on 16 vCPUs (Intel Xeon), summing to 19 min.", "HSE06 single point with band energies (14 atoms, 24 k-points, bands at 1 k-point, spin-polarised): 61 s on 16 vCPUs (Intel Xeon).", "HSE06 single point, 3 runs (spin-polarised, cell with vacuum): from 93 s (28 atoms, 4 k-points) to 9.8 min (70 atoms, 2 k-points) on 16 vCPUs, summing to 13 min.", "Together these used 27 vCPU-hours.", "These runs were for 5 cuts of its faces together."]}}